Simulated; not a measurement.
{"formula": "La3RhPd2", "space_group": "Cmmm", "property": "optical response and colour of a metal", "method": {"name": "r²SCAN", "program": "dft", "known_error": "In our tests on 21 metals, its reflectance near 633 nm missed the measured one by 4 percentage points in the median, but by 19 to 28 in copper, TiN and AuAl₂, and in an earlier test by 38 in VN."}, "notes": ["The spectrum is that of independent particles, without local fields or spin–orbit coupling. The free electrons' damping isn't calculated, but taken as 0.1 eV. The transitions between bands are smeared by 0.1 eV, and their lifetimes, which would smooth peaks and dips, are left out.", "A reflectance is a flat surface's at normal incidence, and the colour is that of its mirror reflection in daylight. They and ε are means over polarisations. The film is free-standing and has that mean ε, and the sunlight is AM1.5G. The sphere is far smaller than the wavelength, and a value for a range is a mean over photon energy.", "r²SCAN misplaces the f levels of La, so the transitions from or to them are unreliable.", "The lowest plasmon is taken as the first energy at which ε₁ rises through zero with an ε₂ under 2, or under 5 if that zero is sharp. The strongest peak of energy loss can lie far higher. Over 8 eV ε₁ often grazes zero, so the plasmon can be many eV wide, and another zero could have counted. Its energy hasn't been tested against measurement."], "structure": {"cell": {"a": 5.149, "b": 15.381, "c": 7.297}, "sites": [["La", "4k", 0, 0, 0.2428], ["La", "8n", 0, 0.3298, 0.2422], ["Rh", "4i", 0, 0.1683, 0], ["Pd", "2b", 0.5, 0, 0], ["Pd", "2c", 0.5, 0, 0.5], ["Pd", "4j", 0, 0.1608, 0.5]], "relaxed_in": "r²SCAN", "starting_structure": "a calculated one from the Alexandria database"}, "values": {"unscreened_plasma_energy_of_free_electrons_eV": 4.43, "least_unscreened_plasma_energy_over_polarisations_eV": 4.24, "polarisation_of_plasmon_and_onset": "none, as they are those of the mean ε", "lowest_plasmon_eV": 10.83, "interband_onset_eV": null, "reflectance_percent": {"450 nm": 51, "550 nm": 56, "633 nm": 51, "650 nm": 50}, "permittivity_at_633_nm": {"ε1": 4.3, "ε2": 20}, "interband_ε2": {"0.5 eV": 16, "0.75 eV": 6.9, "1 eV": 11, "1.25 eV": 17, "1.5 eV": 20, "2 eV": 20, "3 eV": 10, "5 eV": 9.6}, "colour_CIELAB": {"L*": 79, "a*": -4, "b*": 4, "C*": 6}, "sunlight_absorbed_by_an_opaque_piece_percent": 45, "daylight_through_a_10_nm_film_percent": 22, "width_of_hyperbolic_range_eV": 0.0, "absorption_of_a_small_sphere_in_water_um2_per_um3": {"400 to 700 nm": 17, "700 to 1350 nm": 7.1}, "mean_interband_ε2_from_800_to_2500_nm": 13}, "ground_state": {"method": "r²SCAN", "program": "dft", "energy_above_hull_meV_per_atom": 84, "magnetic_order": "none"}, "notes_on_the_results": {"notes": ["The free electrons' plasma energy is 4.43 eV (4.4 along a, 4.2 along b and 4.6 along c). The mean ε₁ first rises through zero at 1.06 eV, but with an ε₂ of 14 that is too damped to count as a plasmon. The lowest zero that is sharp, or has little loss, is the plasmon at 10.83 eV.", "Up to 8 eV, the mean ε₂ of the transitions between bands has a local peak of 22 at 2.1 eV. It is already over 1 at 0.3 eV, the lowest energy that is looked at, so no onset is given. A clear window, in which it stays under 1 just above the plasmon, is looked for only where the plasmon lies under 5 eV.", "Between 0.5 and 5 eV, a small sphere of it in water absorbs with its most prominent peak at 0.98 eV, where its cross-section for each volume is 8.6 μm² per μm³ and ε is −3.6 + 11i for the polarisation that absorbs most. By 5 eV that cross-section has risen further, to 55. The sphere's plasmon needs ε₁ near −3.5 and a small ε₂.", "From 3.09 eV to 3.19 eV, ε₁ is negative for one polarisation and positive for another. But to count as hyperbolic it has to be larger in size than ε₂ in both, and no such range is 0.05 eV wide. Within that stretch it comes nearest at 3.12 eV, where ε is 0.29 + 10i along a, 0.02 + 10i along b and −0.24 + 11i along c."]}, "run_times": {"this_property": ["r²SCAN single point with independent-particle optics (12 atoms, 192 k-points, 96-point k-mesh for the optics, 273 bands, k·p interpolation between the k-points): 8.9 min on 4 vCPUs (Intel Xeon)."]}}